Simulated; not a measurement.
{"formula": "CrRhSnO6", "space_group": "P4_2nm", "property": "plasma frequency and Fermi velocity", "method": {"name": "r²SCAN+U (U = 1 eV on Cr)", "program": "The DFT code and BoltzTraP2 26.3.1", "known_error": "In our tests on 28 metals, its plasma frequencies missed the measured ones by 13% in the median and were mostly too high, most of all in the magnets Fe and FeSn, at 1.7 and 2.6 times the measured."}, "notes": ["BoltzTraP2 interpolated the bands from 1695 irreducible k-points. The sums over the Fermi surface are at 300 K, without spin–orbit coupling. The plasma frequency is Drude's, unscreened. All electrons are taken to have one mean free path λ, which isn't calculated. Correlations that make electrons heavier are left out.", "These figures depend on the U, and this method can leave a real Mott insulator metallic.", "These are the figures of the magnetic order that is given, and can change much with that order.", "The remaining notes are on the crystal's structure and ground state.", "The magnetic orders were compared without spin–orbit coupling, which is strong on Rh, and can change which is lowest.", "r²SCAN+U can choose the wrong magnetic order, or give one to a crystal that really has none."], "caution": "Some of these results are doubtful; see the notes after them.", "values": {"plasma_frequency_eV": 0.41, "rms_fermi_velocity_1e5_m_per_s": 1.49, "resistivity_times_mean_free_path_1e-16_ohm_m2": 459, "lowest_plasma_frequency_eV": 0.11, "highest_plasma_frequency_eV": 0.5, "resistivity_times_mean_free_path_along_best_axis_1e-16_ohm_m2": 318, "resistivity_times_mean_free_path_along_worst_axis_1e-16_ohm_m2": null, "spin_polarisation_of_current_percent": 100}, "structure": {"cell": {"a": 4.561, "c": 9.278}, "sites": [["Cr", "2a", 0, 0, 0], ["Rh", "2a", 0, 0, 0.335], ["Sn", "2a", 0, 0, 0.6681], ["O", "4c", 0.1853, 0.1853, 0.1645], ["O", "4c", 0.2015, 0.2015, 0.4964], ["O", "4c", 0.1981, 0.1981, 0.8411]], "relaxed_in": "r²SCAN+U (U = 1 eV on Cr)", "starting_structure": "a calculated one from the Alexandria database"}, "ground_state": {"method": "r²SCAN+U", "program": "dft", "energy_above_hull_meV_per_atom": 67, "magnetic_order": "ferrimagnetic"}, "notes_on_the_results": {"notes": ["The plasma frequency is 0.50 eV in the ab plane and 0.11 along c, with a root mean square of 0.41.", "The resistivity times λ is 318 × 10⁻¹⁶ Ω m² in the ab plane and 4100 along c, with a harmonic mean of 459. A product of over 999 isn't given as a value, since it is only rough, and the k-mesh's noise can make it far too low.", "The mean plasma frequency is 0.41 eV for the majority spin and 0.00 eV for the minority spin, which add in squares. In these sums the two spins have 0.03 and 0.00 states per eV and atom. With one relaxation time, the current's spin polarisation is 100%, in favour of the majority spin.", "A plasma frequency under 0.2 eV may be mostly the k-mesh's noise.", "In this method it has few carriers, whose number rests on a slight overlap of the bands, so these figures are only rough.", "The remaining notes are on the crystal's structure and ground state.", "The crystal comes out as a metal with its U, which suits insulators: a U favours moments, and an order of charges or orbitals that would open a gap can be missed."]}, "run_times": {"this_property": ["r²SCAN+U single point with band energies, 12 runs (18 atoms, 486 k-points, spin-polarised): from 39 s (bands at 50 k-points) to 1.9 min (bands at 320 k-points) on 16 vCPUs, summing to 16 min.", "BoltzTraP2, band interpolation and Boltzmann transport, 5 runs (18 atoms, 8 bands): from 3 s (50 irreducible k-points) to 21 s (1,695 irreducible k-points) on 4 vCPUs (AMD EPYC), summing to 36 s.", "Together these used 4.3 vCPU-hours."]}}